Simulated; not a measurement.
{"formula": "Th2H2TeSe2", "space_group": "R-3m", "property": "one free layer's structure and bands, and the energy to peel it off the crystal", "method": {"name": "r²SCAN+rVV10, with HSE06 for the gap that is marked so", "program": "dft", "known_error": "In our tests its exfoliation energies lay within the wide scatter of measurements for three crystals and 35% under the one measurement for a fourth, the gaps of 11 monolayers were on average a fifth narrower than tunnelling spectra give on a substrate (which itself narrows them), and the ionisation energies of three dichalcogenides were within 0.15 eV of the usual values on a substrate, so that with the narrow gaps their affinities came out 0.4 to 0.6 eV too large, while wide-gap BN's ionisation energy was 1.5 eV too small. Those tests were all without HSE06."}, "notes": ["Here k is in the reciprocal vectors of the layer's cell.", "The layer's other figures leave out spin–orbit coupling.", "The shortest contact between the crystal's layers is Se–Se.", "The layer was relaxed with about 14 Å of vacuum between its images, keeping its symmetry, and wasn't tested for distortions or unstable vibrations. Its cell is converged to about 0.3% by its stress, with any steps made between relaxations in fixed cells.", "The space group and the ground state are the bulk crystal's, as are the sizes of the errors in the later notes, though their warnings about the method hold for the layer too.", "The remaining notes are on the crystal's structure and ground state.", "The gap in r²SCAN+rVV10 is typically 20 to 30% too narrow, by our tests."], "caution": "Some of these results are doubtful; see the notes after them.", "values": {"exfoliation_energy_meV_per_Å2": 17.1, "exfoliation_energy_meV_per_atom": 36, "exfoliation_energy_from_a_better_stacking_meV_per_Å2": 17.7, "layer_band_gap_eV": 2.66, "layer_gap_is_direct": false, "layer_least_direct_gap_eV": 2.9, "layer_valence_top_at": "a point near k = (0.15, 0.13)", "layer_conduction_bottom_at": "Γ", "layer_band_gap_hse06_eV": 3.19, "layer_band_gap_with_spin_orbit_eV": 2.55, "layer_ionisation_energy_eV": 7.03, "layer_electron_affinity_eV": 4.37, "layer_magnetic_order": "none", "layer_thickness_between_outermost_nuclei_Å": 7.94, "layer_strain_when_freed_percent": 0.0, "layer_spacing_in_the_crystal_Å": 11.06, "shortest_contact_between_layers_Å": 3.92}, "structure": {"free_layer": {"layer_group_in_its_standard_setting": "p-3m1", "cell": {"a": 4.111, "b": 4.111, "gamma": 120.0}, "columns": ["element", "x", "y", "height_Å"], "atoms": [["Th", 0.3333, 0.6667, -2.31], ["Th", 0.6667, 0.3333, 2.31], ["H", 0.6667, 0.3333, -2.093], ["H", 0.3333, 0.6667, 2.093], ["Te", 0.0, 0.0, 0.0], ["Se", 0.0, 0.0, -3.972], ["Se", 0.0, 0.0, 3.972]], "relaxed_in": "r²SCAN+rVV10"}, "bulk_crystal": {"cell": {"a": 4.111, "c": 33.171}, "sites": [["Th", "6c", 0, 0, 0.2638], ["H", "6c", 0, 0, 0.3964], ["Te", "3a", 0, 0, 0], ["Se", "6c", 0, 0, 0.1196]], "relaxed_in": "r²SCAN+rVV10", "starting_structure": "a calculated one from the Alexandria database"}}, "ground_state": {"method": "r²SCAN+rVV10", "program": "dft", "energy_above_hull_meV_per_atom": 32, "magnetic_order": "none"}, "notes_on_the_results": {"notes": ["By an estimate from runs of rigid layers, whose atoms were then relaxed, the crystal would gain 0.6 meV/Å² by sliding its layers to another stacking.", "Where the edges lie is less sure than the gap, since other valleys may come close.", "In HSE06, by the DFT code, at the same positions and without spin–orbit coupling, the layer's gap is 3.19 eV, indirect by 0.14 eV. The crystal's gap in HSE06 is 3.04 eV.", "In the DFT code's r²SCAN+rVV10, the layer's gap is 2.55 eV with spin–orbit coupling and 2.66 eV without."]}, "run_times": {"this_property": ["r²SCAN+rVV10 single point, 7 runs (7 atoms): from 9 s (36 k-points, cell with vacuum) to 22 s (108 k-points) on 4 vCPUs (Intel Xeon), summing to 89 s.", "r²SCAN+rVV10 relaxation in a fixed cell, 3 runs (7 atoms): from 14 s (36 k-points, cell with vacuum, 3 steps) to 25 s (36 k-points, cell with vacuum, 5 steps) on 4 vCPUs (Intel Xeon), summing to 55 s.", "r²SCAN+rVV10 single point with band energies, 4 runs (7 atoms, 36 k-points, cell with vacuum): from 21 s (bands at 33 k-points) to 25 s (bands at 42 k-points) on 4 vCPUs (Intel Xeon), summing to 89 s.", "r²SCAN+rVV10 single point with band energies, 2 runs (7 atoms, 36 k-points, bands at 67 k-points, cell with vacuum): 15 to 18 s each on 16 vCPUs (Intel Xeon).", "HSE06 single point with band energies, 2 runs (7 atoms, bands at 5 k-points): 18 s (36 k-points, cell with vacuum) and 36 s (100 k-points) on 16 vCPUs.", "r²SCAN+rVV10+SOC single point with band energies, 2 runs (7 atoms, 25 k-points, cell with vacuum): 11 s (bands at 10 k-points) and 12 s (with a search for the band edges over many further k-points) on 16 vCPUs (Intel Xeon).", "Together these used 45 vCPU-minutes."]}}